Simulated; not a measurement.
{"series": "Responses to fields and strains: Hf0.5Zr0.5O2, in a cell of 32 formula units, as a film at +2% strain", "what_changes": "the film's plane", "about": "These values are gathered from the members' own records, and the series may have further members that aren't given here. A pair of members is compared in the methods that have both. The methods disagree on it if two put it in opposite orders, each by more than any stated margin, and it's otherwise too close to tell if one is within that margin. Signs are counted likewise. A percentage is null where the mean size is within the margin. Agreement between methods doesn't show that they're right.", "quantities": [{"quantity": "the polar phase's static permittivity normal to the film", "methods_and_checks": ["DFT, for one domain at 0 K, from structures that the learned potential PET-MAD proposed. Each functional has its own relaxations. Against measurements, the static permittivity of stress-free cells in r²SCAN+rVV10 had errors of −31 to +145% (8 values) in HfO2 and its alloys and −11 to +27% (6 values) in ZrO2 and its alloys."], "members": [{"member": "(001)", "r²SCAN+rVV10": 25.7, "r²SCAN": 26.9, "PBEsol": 26.7, "LDA": 24.6}, {"member": "(111)", "r²SCAN+rVV10": 23.8, "r²SCAN": 24.7, "PBEsol": 25.2, "LDA": 23.6}, {"member": "(011)", "r²SCAN+rVV10": 25.9, "r²SCAN": 27.0, "PBEsol": 27.4, "LDA": 25.4}, {"member": "(101)", "r²SCAN+rVV10": 22.9, "r²SCAN": 23.8, "PBEsol": 24.0, "LDA": 22.5}], "agreement": {"margin": 0.3, "all methods": {"on_each_member's_sign": {"agree": 4, "disagree": 0}, "on_each_pair's_order": {"agree": 5, "disagree": 0, "too_close_to_tell": 1}}, "r²SCAN against r²SCAN+rVV10": {"on_each_member's_sign": {"agree": 4, "disagree": 0}, "on_each_pair's_order": {"agree": 5, "disagree": 0, "too_close_to_tell": 1}, "mean_difference": 1.03, "mean_absolute_difference_as_percent_of_the_mean_size": 4.2, "mean_absolute_difference_in_changes_between_members_as_percent_of_their_mean_size": 10.1}, "PBEsol against r²SCAN+rVV10": {"on_each_member's_sign": {"agree": 4, "disagree": 0}, "on_each_pair's_order": {"agree": 5, "disagree": 0, "too_close_to_tell": 1}, "mean_difference": 1.25, "mean_absolute_difference_as_percent_of_the_mean_size": 5.1, "mean_absolute_difference_in_changes_between_members_as_percent_of_their_mean_size": 16.5}, "LDA against r²SCAN+rVV10": {"on_each_member's_sign": {"agree": 4, "disagree": 0}, "on_each_pair's_order": {"agree": 5, "disagree": 0, "too_close_to_tell": 1}, "mean_difference": -0.55, "mean_absolute_difference_as_percent_of_the_mean_size": 2.2, "mean_absolute_difference_in_changes_between_members_as_percent_of_their_mean_size": 25.7}}}, {"quantity": "the polar phase's e33, in C/m²", "methods_and_checks": ["DFT, for one domain at 0 K, from structures that the learned potential PET-MAD proposed. Each functional has its own relaxations. Signs are for an axis along the polarisation, as counted from the fluorite structure. This quantity wasn't checked against measurements in HfO2 or ZrO2."], "members": [{"member": "(001)", "r²SCAN+rVV10": -2.15, "r²SCAN": -2.11, "PBEsol": -2.08, "LDA": -2.17}, {"member": "(111)", "r²SCAN+rVV10": -1.49, "r²SCAN": -1.49, "PBEsol": -1.42, "LDA": -1.47}, {"member": "(011)", "r²SCAN+rVV10": -1.75, "r²SCAN": -1.77, "PBEsol": -1.66, "LDA": -1.7}, {"member": "(101)", "r²SCAN+rVV10": -1.57, "r²SCAN": -1.59, "PBEsol": -1.51, "LDA": -1.54}], "agreement": {"margin": 0.015, "all methods": {"on_each_member's_sign": {"agree": 4, "disagree": 0}, "on_each_pair's_order": {"agree": 6, "disagree": 0}}, "r²SCAN against r²SCAN+rVV10": {"on_each_member's_sign": {"agree": 4, "disagree": 0}, "on_each_pair's_order": {"agree": 6, "disagree": 0}, "mean_difference": 0.0, "mean_absolute_difference_as_percent_of_the_mean_size": 1.1, "mean_absolute_difference_in_changes_between_members_as_percent_of_their_mean_size": 9.3}, "PBEsol against r²SCAN+rVV10": {"on_each_member's_sign": {"agree": 4, "disagree": 0}, "on_each_pair's_order": {"agree": 6, "disagree": 0}, "mean_difference": 0.0725, "mean_absolute_difference_as_percent_of_the_mean_size": 4.2, "mean_absolute_difference_in_changes_between_members_as_percent_of_their_mean_size": 4.2}, "LDA against r²SCAN+rVV10": {"on_each_member's_sign": {"agree": 4, "disagree": 0}, "on_each_pair's_order": {"agree": 6, "disagree": 0}, "mean_difference": 0.02, "mean_absolute_difference_as_percent_of_the_mean_size": 1.7, "mean_absolute_difference_in_changes_between_members_as_percent_of_their_mean_size": 10.2}}}, {"quantity": "the polar phase's d33 with its plane clamped, in pm/V", "methods_and_checks": ["DFT, for one domain at 0 K, from structures that the learned potential PET-MAD proposed. Each functional has its own relaxations. Signs are for an axis along the polarisation, as counted from the fluorite structure. This quantity wasn't checked against measurements in HfO2 or ZrO2."], "members": [{"member": "(001)", "r²SCAN+rVV10": -6.04, "r²SCAN": -5.87, "PBEsol": -6.06, "LDA": -6.19}, {"member": "(111)", "r²SCAN+rVV10": -1.32, "r²SCAN": -1.55, "PBEsol": -1.1, "LDA": -0.76}, {"member": "(011)", "r²SCAN+rVV10": -3.13, "r²SCAN": -3.19, "PBEsol": -3.0, "LDA": -2.75}, {"member": "(101)", "r²SCAN+rVV10": -2.62, "r²SCAN": -2.97, "PBEsol": -2.57, "LDA": -2.07}], "agreement": {"margin": 0.05, "all methods": {"on_each_member's_sign": {"agree": 4, "disagree": 0}, "on_each_pair's_order": {"agree": 6, "disagree": 0}}, "r²SCAN against r²SCAN+rVV10": {"on_each_member's_sign": {"agree": 4, "disagree": 0}, "on_each_pair's_order": {"agree": 6, "disagree": 0}, "mean_difference": -0.118, "mean_absolute_difference_as_percent_of_the_mean_size": 6.2, "mean_absolute_difference_in_changes_between_members_as_percent_of_their_mean_size": 11.8}, "PBEsol against r²SCAN+rVV10": {"on_each_member's_sign": {"agree": 4, "disagree": 0}, "on_each_pair's_order": {"agree": 6, "disagree": 0}, "mean_difference": 0.095, "mean_absolute_difference_as_percent_of_the_mean_size": 3.2, "mean_absolute_difference_in_changes_between_members_as_percent_of_their_mean_size": 5.5}, "LDA against r²SCAN+rVV10": {"on_each_member's_sign": {"agree": 4, "disagree": 0}, "on_each_pair's_order": {"agree": 6, "disagree": 0}, "mean_difference": 0.335, "mean_absolute_difference_as_percent_of_the_mean_size": 12.5, "mean_absolute_difference_in_changes_between_members_as_percent_of_their_mean_size": 15.7}}}, {"quantity": "the monoclinic phase's static permittivity normal to the film, with its long axis (when stress-free) at about 45° to the film's normal, its twofold axis in the film's plane and the normal within its obtuse angle", "methods_and_checks": ["DFT, for one domain at 0 K, from structures that the learned potential PET-MAD proposed. Each functional has its own relaxations. Against measurements, the static permittivity of stress-free cells in r²SCAN+rVV10 had errors of −31 to +145% (8 values) in HfO2 and its alloys and −11 to +27% (6 values) in ZrO2 and its alloys."], "members": [{"member": "(011)", "r²SCAN+rVV10": 22.3, "r²SCAN": 22.5, "PBEsol": 22.8, "LDA": 21.6}, {"member": "(101)", "r²SCAN+rVV10": 21.0, "r²SCAN": 21.1, "PBEsol": 21.6, "LDA": 20.6}], "agreement": {"margin": 0.2, "all methods": {"on_each_member's_sign": {"agree": 2, "disagree": 0}, "on_each_pair's_order": {"agree": 1, "disagree": 0}}, "r²SCAN against r²SCAN+rVV10": {"on_each_member's_sign": {"agree": 2, "disagree": 0}, "on_each_pair's_order": {"agree": 1, "disagree": 0}, "mean_difference": 0.15, "mean_absolute_difference_as_percent_of_the_mean_size": 0.7, "mean_absolute_difference_in_changes_between_members_as_percent_of_their_mean_size": 7.7}, "PBEsol against r²SCAN+rVV10": {"on_each_member's_sign": {"agree": 2, "disagree": 0}, "on_each_pair's_order": {"agree": 1, "disagree": 0}, "mean_difference": 0.55, "mean_absolute_difference_as_percent_of_the_mean_size": 2.5, "mean_absolute_difference_in_changes_between_members_as_percent_of_their_mean_size": 7.7}, "LDA against r²SCAN+rVV10": {"on_each_member's_sign": {"agree": 2, "disagree": 0}, "on_each_pair's_order": {"agree": 1, "disagree": 0}, "mean_difference": -0.55, "mean_absolute_difference_as_percent_of_the_mean_size": 2.5, "mean_absolute_difference_in_changes_between_members_as_percent_of_their_mean_size": 23.1}}}]}